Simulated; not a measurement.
{"formula": "Ni6SiSe2", "space_group": "I4mm", "property": "electric field gradients and quadrupole couplings", "method": {"name": "r²SCAN", "program": "our DFT code", "known_error": "In our tests on 74 crystals, none a known magnet or with a U, 83 quadrupole couplings lay typically 10% from the measured ones, but small ones can be far off, and in four salts with nearly degenerate d orbitals Fe's Mössbauer splittings were mostly 1.6 to 3 times too large."}, "notes": ["The gradients are for atoms at rest. Vzz is the tensor's principal value of largest size. A coupling is the size of eQVzz/h, for the isotope's tabulated quadrupole moment Q (Stone, IAEA, INDC(NDS)-0833, 2021). A site's number counts its element's sites in the structure's order.", "The gradient at Ni1, Ni2, Ni3 and Ni4 is less sure than the known error says. In our repeats of gradients over 0.3 × 10²¹ V/m² that passed our other checks, our DFT code's and VASP's sizes differed by over a quarter at 17 of 48 sites of Ni and 12 of 44 of Ir, against 4% of all others."], "caution": "Some of these results are doubtful; see the notes after them.", "values": {"sites": {"Ni1": {"Vzz_1e21_V_per_m2": -3.72, "asymmetry": 0.0, "Vzz_axis": "along c", "isotope": "61Ni", "quadrupole_coupling_size_MHz": 14.6, "highest_NQR_line_MHz": 7.28}, "Ni2": {"Vzz_1e21_V_per_m2": -5.51, "asymmetry": 0.01, "Vzz_axis": "along c (towards a neighbouring Se)", "isotope": "61Ni", "quadrupole_coupling_size_MHz": 21.6, "highest_NQR_line_MHz": 10.8}, "Ni3": {"Vzz_1e21_V_per_m2": 2.17, "asymmetry": 1.0, "isotope": "61Ni", "quadrupole_coupling_size_MHz": 8.51, "highest_NQR_line_MHz": 4.91}, "Ni4": {"Vzz_1e21_V_per_m2": 2.81, "asymmetry": 0.52, "Vzz_axis": "along c", "isotope": "61Ni", "quadrupole_coupling_size_MHz": 11.0, "highest_NQR_line_MHz": 5.75}, "Si": {"Vzz_1e21_V_per_m2": -1.01, "asymmetry": 0.01}, "Se1": {"Vzz_1e21_V_per_m2": 1.76, "asymmetry": 0.12}, "Se2": {"Vzz_1e21_V_per_m2": -2.64, "asymmetry": 0.24}}}, "structure": {"cell": {"a": 3.551, "c": 18.23}, "sites": [["Ni", "2a", 0, 0, 0], ["Ni", "2a", 0, 0, 0.299], ["Ni", "4b", 0, 0.5, 0.0915], ["Ni", "4b", 0, 0.5, 0.4082], ["Si", "2a", 0, 0, 0.4984], ["Se", "2a", 0, 0, 0.1733], ["Se", "2a", 0, 0, 0.8175]], "relaxed_in": "r²SCAN", "starting_structure": "a calculated one from the Materials Project"}, "ground_state": {"method": "r²SCAN", "program": "our DFT code", "energy_above_hull_meV_per_atom": 52, "magnetic_order": "ferrimagnetic"}, "notes_on_the_results": {"notes": ["By Löwdin's projections, Ni1's d orbitals hold 8.89 electrons, and dxy + dx²−y² − (dxz + dyz)/2 − dz² is −0.07, with z along the axis of Vzz; Ni2's d orbitals hold 8.94 electrons, and dxy + dx²−y² − (dxz + dyz)/2 − dz² is −0.07, with z along the axis of Vzz; Ni4's d orbitals hold 8.91 electrons, and dxy + dx²−y² − (dxz + dyz)/2 − dz² is +0.05, with z along the axis of Vzz. These counts move charge from anions to cations, so they compare only between sites with like neighbours, and to about 0.03 electron. A positive imbalance makes Vzz more positive, but uneven p orbitals, which aren't counted, often outweigh it.", "At Si, Se1 and Se2, a coarser mesh of k-points may change the gradient by up to a quarter, or by 0.04 × 10²¹ V/m² where it is small.", "The gradients are those of the magnetic state, whose order, uneven filling of the orbitals or slight distortion can give a site a gradient or an asymmetry that the structure's symmetry forbids. Where it makes a site's atoms differ, the largest is given. Vzz runs from +2.72 to +2.81 at Ni4. An NQR line leaves out the hyperfine field of that order, which would split it.", "Where the asymmetry is near 1, Vzz's sign and axis say little.", "The remaining notes are on the crystal's structure and ground state.", "DFT often gives a metal weak moments that the real one lacks, so this one's may not be real."]}, "run_times": {"this_property": ["Our DFT code, r²SCAN single point with electric field gradients (18 atoms, 864 k-points, spin-polarised): 12 min on 16 vCPUs (AMD EPYC).", "Our DFT code, r²SCAN single point with electric field gradients (18 atoms, 392 k-points, spin-polarised): 6.2 min on 32 vCPUs (AMD EPYC).", "Our DFT code, r²SCAN single point (18 atoms, 400 k-points, spin-polarised): 11 min on 16 vCPUs (AMD EPYC).", "Together these used 9.3 vCPU-hours."]}}